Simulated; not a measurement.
{"formula": "Fr2OsBrClF4", "space_group": "Fmm2", "property": "refractive index and optical absorption", "method": {"name": "r²SCAN by independent particles, moved to HSE06's gap, without excitons, local fields, phonons or spin–orbit coupling", "program": "dft", "known_error": "We have no test on magnets, and in our tests on 54 other crystals with direct gaps over 1.2 eV, it missed the refractive index measured below the gap by 3% on average."}, "notes": ["Spin–orbit coupling, which is left out, may change the gap and this spectrum.", "The onsets share the error of HSE06's gap. In our one test on a magnet of a 4d or 5d metal HSE06's gap was about 2 eV wider than the measured one, and in 44 magnetic insulators of 3d metals it missed by 0.7 eV on average.", "The remaining notes are on the crystal's structure and ground state.", "Nearly all the compounds of Fr from which the hull is built are copies of like elements' compounds, so a missing competing phase is likelier than usual.", "The magnetic orders were compared without spin–orbit coupling, which is strong on Os, and can change which is lowest.", "r²SCAN can choose the wrong magnetic order, or give one to a crystal that really has none."], "caution": "Some of these results are doubtful; see the notes after them.", "values": {"refractive_index_at_long_wavelengths": 1.71, "electronic_permittivity": 2.91, "refractive_index_at_589_nm": 1.75, "refractive_index_at_589_nm_by_polarisation": {"along a": 1.7, "along b": 1.68, "along c": 1.86}, "birefringence_at_long_wavelengths": 0.174, "birefringence_at_589_nm": 0.182, "abbe_number": null, "onset_of_direct_absorption_at_1_per_μm_eV": 3.28, "onset_above_band_gap_eV": 1.25, "onset_of_direct_absorption_at_10_per_μm_eV": 4.38, "direct_absorption_at_589_nm_per_μm": 0, "efficiency_of_an_ideal_solar_cell_0.5_μm_thick_by_direct_absorption_percent": 1.2}, "structure": {"cell": {"a": 9.924, "b": 10.704, "c": 8.615}, "sites": [["Fr", "8b", 0.25, 0.25, 0], ["Os", "4a", 0, 0, 0.2403], ["Br", "4a", 0, 0, 0.9504], ["Cl", "4a", 0, 0, 0.513], ["F", "8c", 0, 0.1854, 0.2418], ["F", "8d", 0.1929, 0, 0.2407]], "relaxed_in": "r²SCAN", "starting_structure": "a guess, made by putting other elements into another crystal's structure, with its cell estimated from like compounds, by learned potentials and a fit to DFT's volumes"}, "ground_state": {"method": "r²SCAN", "program": "dft", "energy_above_hull_meV_per_atom": 19, "magnetic_order": "antiferromagnetic"}, "notes_on_the_results": {"notes": ["Every transition is moved up by 1.34 eV, which makes the least direct gap 2.12 eV, as in HSE06. The band gap in HSE06 is 2.03 eV, and without phonons nothing is absorbed between the two.", "The transition across r²SCAN's least direct gap is forbidden or nearly so: its Kane energy 2|p|²/m is under 0.01 eV. No transition at that point up to 3.0 eV higher has a mean Kane energy of 1 eV.", "Direct absorption that is under 1 per μm, but can still matter in a thick piece, begins at the least direct gap of 2.12 eV.", "Some polarisation reaches 1 per μm at 3.28 eV, but from 3.42 to 4.32 eV none does, and only at 4.98 eV do they all. By axis, it is first reached at 3.28 eV along a, 4.98 eV along b and 3.28 eV along c. In between, the strongest absorption falls back to 0.02 per μm, at 4.28 eV.", "Up to 9 eV, the mean ε₂, smoothed by 0.1 eV, has 7 peaks, of which the lowest in energy and the most prominent are 0.18 at 3.3 eV, 0.87 at 5.0 eV, 2.1 at 6.3 eV and 3.4 at 6.8 eV.", "The mean index rises by 0.0201 from 656 to 486 nm, for an Abbe number of 37.1, which doesn't count, since the crystal absorbs at or near those wavelengths.", "Sunlight (AM1.5G) offers 13.9 mA/cm² above the band gap of 2.03 eV, of which a film 500 nm thick on a mirror, with no reflection at its front, absorbs 0.8 by direct transitions. With only the radiative loss of a perfect absorber with that gap, a film's efficiency would be 1.2%. That is as uncertain as the absorption near the edge.", "The shift exceeds the gap that it corrects, so the strength of the absorption near the edge is uncertain. Where that absorption is strong, the index is uncertain too, even at long wavelengths. In a magnet one shift for all transitions is crude, and those within an ion's own shell, which colour many such crystals, are missing. If p, d or f levels of Os form a band edge, spin–orbit coupling mixes them, which can brighten a weak or forbidden transition, though not one that parity forbids, and can shrink the spread between polarisations.", "A weaker band lies below the main absorption, and the onset at 1 per μm may be either's.", "The remaining notes are on the crystal's structure and ground state.", "The crystal's relaxation began in space group I4mm with 9 atoms in the primitive cell, and didn't keep that symmetry.", "Without a U, the gap in r²SCAN of a compound with moments on an open d shell can be several times too narrow.", "By the formula's charges, its Os has four 5d electrons, and in an octahedron spin–orbit coupling usually leaves such an ion with no moment (J = 0). So the real crystal may well have no moments on Os, and no order of them. In our tests K₂OsBr₆ and Ba₂YIrO₆ kept their moments even with the coupling, though both are really non-magnetic (Warzanowski et al., doi:10.1103/PhysRevB.108.125120, 2023; and Hammerath et al., arXiv:1707.06027, 2017)."]}, "run_times": {"this_property": ["HSE06 single point with band energies (18 atoms, 8 k-points, bands at 5 k-points, spin-polarised): 57 s on 32 vCPUs (Intel Xeon).", "r²SCAN single point with independent-particle optics, 2 runs (18 atoms, 96 k-points, spin-polarised): 78 s (1 k-point for the optics, 38 empty bands) and 18 min (93 empty bands, k·p interpolation between the k-points) on 16 vCPUs (Intel Xeon).", "Together these used 5.8 vCPU-hours."]}}